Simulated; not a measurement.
{"formula": "TiF3", "space_group": "C2/c", "property": "relaxed structure and ground state", "method": {"name": "MS2", "program": "VASP 6.6.1", "in_general": "The crystal is relaxed with density functional theory in VASP, a plane-wave PAW code, using MS2, a meta-GGA functional, with spin. DFT starts from a learned potential's guess (PET-MAD or PET-OMat) where that lies near the starting structure, and from the starting structure too where the guess goes far. A few collinear magnetic orders are tried wherever a moment survives, and the relaxation keeps the starting symmetry unless such an order lowers it. All this is at 0 K, for perfectly ordered crystals, without zero-point energy, spin–orbit coupling, a Hubbard U or long-range dispersion forces. VASP gives the energies, forces and stresses, and our own optimiser moves the atoms and the cell, with the stress corrected for the finite cutoff. In our tests, runs on one structure settled in states up to 0.17 eV per atom apart, and volumes were up to 8% too small."}, "caution": "Some of these results are doubtful; see the notes after them.", "structure": {"cell": {"a": 9.547, "b": 5.497, "c": 5.572, "beta": 124.73}, "sites": [["Ti", "4c", 0.25, 0.25, 0], ["F", "4e", 0, 0.7054, 0.25], ["F", "8f", 0.2254, 0.0021, 0.7352]], "relaxed_in": "MS2", "starting_structure": "a measured one from the Crystallography Open Database", "before_relaxation": {"space_group": "R-3c", "cell": {"a": 5.434, "c": 13.642}, "sites": [["Ti", "6b", 0, 0, 0], ["F", "18e", 0.4397, 0, 0.25]]}}, "values": {"volume_Å3_per_atom": 15.02, "density_g_per_cm3": 2.9, "formation_energy_eV_per_atom": -3.4, "band_gap_eV": 0.52, "least_direct_gap_eV": 0.71, "magnetic_order": "ferromagnetic", "net_spin_moment_μB_per_formula_unit": 1.0, "largest_atomic_spin_moment_μB": 0.71}, "measured": ["Measured at an unlisted temperature, in space group R-3c: a = 5.434 Å and c = 13.642 Å (Hoppe and Becker, Zeitschrift für anorganische und allgemeine Chemie 568, 126, 1989; COD 1540115). The relaxed volume is 3.3% larger. The relaxed crystal is less symmetric than the measured one: its cell's shape differs by strains of up to 0.4%, and its atoms are displaced by up to 0.21 Å."], "notes_on_the_results": {"notes": ["Relaxed TiF₃: space group C2/c, 8 atoms in the primitive cell, 15.02 Å³ per atom, 2.90 g/cm³", "The crystal began in space group R-3c with 8 atoms in the primitive cell, and lost some of that symmetry.", "Neighbours: Ti has 6 F (2 at 1.92, 2 at 1.98 and 2 at 2.01 Å) [TiF₆ octahedron]. F1 has 2 Ti at 1.98 Å (166° apart). F2 has 2 Ti at 1.92 and 2.01 Å (169° apart). The shortest Ti–Ti distance is 3.91 Å.", "DFT ends in this structure both from the starting structure and from a learned potential's guess.", "Formation energy: −3.400 eV per atom, from hcp Ti (space group P6_3/mmc) and F₂ molecules.", "Magnetism: ferromagnetic, with a net moment of 1.00 μB per formula unit (μ₀M = 0.194 T). The pairs that F bridges at over 140° are Ti–F–Ti at 3.92 Å (166 to 169°). The moments within atomic spheres, whose radii are about 0.4 of each atom's shortest bond and so grow with it, are Ti 0.71 μB.", "This is the lowest state found from six collinear starts. On the structure to which parallel spins first relaxed, rougher runs with fewer k-points give the states these energies in meV per Ti, by the share of Ti–Ti pairs that are opposed: 2/3 at 3.91 Å, −130; parallel, 0; 1/3 at 3.91 Å, +57; half at 3.91 Å, +70; all at 3.91 Å (0.5 μB on Ti), +191. With each relaxed and with the full k-points, the best other state lies 7.9 meV per Ti higher. The gap depends on that small lead: on the k-points of the final runs in MS2, the opposed order at +7.9 meV per Ti has a gap about 0.3 eV wider than this one's. The list leaves out the state without moments, which lies at +231. In the list, the states at 0, +57, +70 and +191 are metals.", "Parallel spins gain 181 meV per Ti by a distortion that changes the crystal's symmetry, to which an opposed order led, and the comparison allows for that.", "The list is from before parallel spins gained 181 meV per Ti, so its differences hold much of that gain, and aren't couplings of the spins.", "Band gap (MS2): 0.52 eV, indirect, from the zone-boundary point k = (1, 0, 0) to Γ. Both edges belong to the majority spin. The least direct gap within one spin is 0.71 eV, at the zone-boundary point k = (1, 0, 0). Here k is in the reciprocal axes of the conventional cell."]}, "run_times": {"this_calculation": ["VASP, MS2 single point, 11 runs (light settings): from 71 s (8 atoms, 5×5×5 k-mesh) to 62 min (16 atoms, 64 k-points, spin-polarised) on 4 vCPUs, summing to 2.7 h.", "VASP, MS2 single point, 2 runs (spin-polarised): 4.7 min (8 atoms, 180 k-points) and 14 min (16 atoms, 64 k-points, light settings) on 16 vCPUs (AMD EPYC).", "The learned potential PET-OMat, finite-difference Hessian to precondition DFT's relaxation, 10 runs: from 7 s to 14 s (both of those: 16 atoms) on 4 vCPUs, summing to 1.7 min.", "VASP, MS2 relaxation, 8 runs (spin-polarised): from 9.9 min (8 atoms, 6×6×6 k-mesh, 5 steps) to 2.1 h (16 atoms, 36 k-points, 12 steps) on 16 vCPUs, summing to 7.6 h.", "VASP, MS2 relaxation (8 atoms, 4×4×4 k-mesh, spin-polarised, 10 steps): 24 min on 4 vCPUs (AMD EPYC).", "VASP, MS2 relaxation, unconverged (16 atoms, 36 k-points, spin-polarised, 26 steps): 6.0 h on 16 vCPUs (AMD EPYC).", "VASP, MS2 single point with band energies (8 atoms, 180 k-points, bands at 292 k-points, spin-polarised): 22 min on 16 vCPUs (AMD EPYC).", "Together these used 240 vCPU-hours."]}}